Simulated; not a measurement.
{"formula": "Tl2HfF6", "space_group": "P-3m1", "property": "effective masses", "method": {"name": "r²SCAN without spin–orbit coupling or phonons, as the bare bands' conductivity masses, averaged over each edge's carriers at 300 K", "program": "The DFT code and BoltzTraP2 26.3.1", "known_error": "Without spin–orbit coupling, masses in compounds of Tl, Pb, Bi, Po or At can be far off, and in our tests on two lead chalcogenides were about four times the measured ones or more."}, "notes": ["A carrier's mass is the harmonic mean over directions.", "The distance to the next band is the least at one k-point, among the states within 0.1 eV of the edge.", "Spin–orbit coupling on its heavy atoms can change the masses markedly.", "The remaining notes are on the crystal's structure and ground state.", "The gap of a halide in r²SCAN is typically 25 to 35% too narrow, by our tests.", "With spin–orbit coupling a gap in r²SCAN is usually too narrow, so it needn't be nearer the real one than the gap without."], "caution": "The crystal's structure or ground state is in some doubt; see the notes after the results.", "structure": {"cell": {"a": 6.101, "c": 4.807}, "sites": [["Tl", "2d", "1/3", "2/3", 0.3332], ["Hf", "1a", 0, 0, 0], ["F", "6i", 0.1575, 0.8425, 0.7674]], "relaxed_in": "r²SCAN", "starting_structure": "a calculated one, made by putting other elements into a structure from the Materials Project or the Crystallography Open Database and relaxing it with the learned potential PET-OMat"}, "values": {"electron_mass_mₑ": 0.62, "electron_masses_by_direction_mₑ": {"in the ab plane": 0.56, "along c": 0.75}, "electron_density_of_states_mass_mₑ": 0.96, "effective_density_of_conduction_states_at_300_K_per_cm3": 2.4e+19, "conduction_bottom_at": "K", "distance_to_the_next_conduction_band_eV": 1.04, "hole_mass_mₑ": 2.0, "hole_masses_by_direction_mₑ": {"in the ab plane": 1.9, "along c": 2.5}, "hole_density_of_states_mass_mₑ": 4.0, "effective_density_of_valence_states_at_300_K_per_cm3": 2e+20, "valence_top_at": "L", "distance_to_the_next_valence_band_eV": 0.2}, "ground_state": {"method": "r²SCAN", "program": "dft", "energy_above_hull_meV_per_atom": 10, "magnetic_order": "none"}, "notes_on_the_results": {"notes": ["The remaining notes are on the crystal's structure and ground state.", "The crystal lies 10 meV per atom above another structure of this formula, one built by analogy with a form of K₂HfF₆, in space group C2/c."]}, "run_times": {"this_property": ["r²SCAN single point with band energies, 2 runs (9 atoms, 80 k-points): 13 s (bands at 53 k-points) and 16 s (bands at 100 k-points) on 4 vCPUs (Intel Xeon).", "r²SCAN single point with band energies, 3 runs (9 atoms, 80 k-points): from 5 s (bands at 320 k-points) to 22 s (bands at 218 k-points) on 16 vCPUs, summing to 33 s.", "BoltzTraP2, band interpolation and Boltzmann transport (9 atoms, 3 bands, 331 irreducible k-points): 3 s on 4 vCPUs (AMD EPYC).", "Together these used 11 vCPU-minutes."]}}